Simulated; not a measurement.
{"formula": "ScCrAsO6", "space_group": "P4_2nm", "property": "relaxed structure and formation energy", "method": {"name": "r²SCAN+U (U = 1 eV on Cr)", "program": "dft", "known_error": "On oxides and halides with a U in our tests, it missed measured formation enthalpies by 0.03 eV per atom and volumes by 1% on average. Its competing phases and elements may have used one too. Put on one zero, their energies agreed within 0.13 meV per atom in nine of ten, but about one magnetic run in fifty ended in another state."}, "notes": ["A learned potential took the relaxation's first steps, and DFT finished it. No distortion of lower symmetry was looked for, except any that an order of spins or orbitals brings, so the crystal may be unstable against one.", "The hull is built from a list of measured and predicted phases of these elements, in the same method. Most of those were relaxed by a learned potential and then loosely by DFT, which in a few left the potential's cell as it was.", "The energies of the metals with a U, and of O₂, F₂ and Cl₂, each have a shift that is fitted to measured formation enthalpies.", "A label such as O1 counts that element's sites, in the structure's order.", "Our list of phases has no other structure of this formula, so none was compared.", "r²SCAN+U can choose the wrong magnetic order, or give one to a crystal that really has none."], "caution": "Some of these results are doubtful; see the notes after them.", "values": {"formation_energy_eV_per_atom": -2.271, "energy_above_hull_meV_per_atom": 135, "band_gap_eV": 0.35, "gap_is_direct": true, "least_direct_gap_eV": 0.35, "density_g_per_cm3": 4.89, "volume_Å3_per_atom": 10.11, "magnetic_order": "ferromagnetic", "kind_of_order_is_decided_in_this_method": true, "net_moment_μB_per_formula_unit": 2.0, "dimensions_of_bonding": 3, "is_polar": true, "nearest_neighbours_Å": {"As–O": 1.83, "Cr–O": 1.92, "Sc–O": 2.04}, "neighbours": {"Sc": "6 O (2 at 2.04, 2 at 2.06 and 2 at 2.09 Å) [ScO₆ octahedron, angles 76 to 101°]", "Cr": "6 O (2 at 1.92, 2 at 1.93 and 2 at 1.95 Å) [CrO₆ octahedron, angles 73 to 99°]", "As": "6 O (4 at 1.83 and 2 at 1.86 Å) [AsO₆ octahedron, angles 78 to 98°]", "O1": "1 As at 1.83 Å, 1 Cr at 1.93 Å and 1 Sc at 2.04 Å", "O2": "1 As at 1.86 Å, 1 Cr at 1.92 Å and 1 Sc at 2.09 Å", "O3": "1 As at 1.83 Å, 1 Cr at 1.95 Å and 1 Sc at 2.06 Å"}, "shortest_distances_of_other_pairs_Å": {"Sc–Cr": 2.93}, "lowest_mixture_of_other_formulas": [{"formula": "ScAsO4", "space_group": "I4_1/amd", "share_of_atoms": 0.667, "formation_energy_eV_per_atom": -2.57, "structure_is_from": "the Materials Project"}, {"formula": "CrO2", "space_group": "P4_2/mnm", "share_of_atoms": 0.333, "formation_energy_eV_per_atom": -2.077, "structure_is_from": "the Materials Project"}], "energy_above_that_mixture_meV_per_atom": 135}, "structure": {"cell": {"a": 4.52, "c": 8.909}, "sites": [["Sc", "2a", 0, 0, 0], ["Cr", "2a", 0, 0, 0.3289], ["As", "2a", 0, 0, 0.6628], ["O", "4c", 0.1802, 0.1802, 0.5027], ["O", "4c", 0.2007, 0.2007, 0.8146], ["O", "4c", 0.2135, 0.2135, 0.1725]], "relaxed_in": "r²SCAN+U (U = 1 eV on Cr)", "before_relaxation": {"source": "a calculated one from the Alexandria database", "space_group": "P4_2nm", "cell": {"a": 4.588, "c": 9.041}, "sites": [["Sc", "2a", 0, 0, 0], ["Cr", "2a", 0, 0, 0.3288], ["As", "2a", 0, 0, 0.6628], ["O", "4c", 0.1809, 0.1809, 0.5028], ["O", "4c", 0.1987, 0.1987, 0.8155], ["O", "4c", 0.2121, 0.2121, 0.1712]]}}, "notes_on_the_results": {"notes": ["Through its 6 O, Sc shares edges with 1 Cr and 1 As, and corners with 4 Cr and 4 As. Through its 6 O, Cr shares edges with 1 Sc and 1 As, and corners with 4 Sc and 4 As. Through its 6 O, As shares edges with 1 Sc and 1 Cr, and corners with 4 Sc and 4 Cr.", "The formation energy is relative to hcp Sc (ferromagnetic in r²SCAN, unlike the real metal; the moments lower that metal by about 40 meV per Sc atom), Cr's fitted energy, black As (not its usual form) and O₂'s fitted energy.", "Occupations of the d shells' natural orbitals, out of 1 for each spin, with U = 1 eV on Cr: Cr, majority 0.97 × 2, 0.43, 0.38 × 2 and minority 0.31, 0.30, 0.19, 0.15, 0.10.", "The electrons with a U may settle in several states, and this is the lowest that a search found in this cell.", "The band gap is direct, at Γ. Both edges of the gap belong to the majority spin. The conduction bands are as low at a point near k = (0.19, 0, 0.04), to within 0.01 eV. Here k is in the reciprocal axes of the conventional cell.", "In our tests on oxides of tetravalent or pentavalent Cr, so narrow a gap in r²SCAN with a U was typically a quarter of HSE06's. So it may be several times too narrow, though the only one that we could set against measurement was too wide."]}, "run_times": {"relaxation_and_ground_state": ["The learned potential PET-OMat, first guess at the structure, which DFT may not use (18 atoms): 10 s on 4 vCPUs (AMD EPYC).", "r²SCAN+U single point, 17 runs: from 13 s (18 atoms, 64 k-points, light settings) to 48 s (18 atoms, 75 k-points, spin-polarised) on 4 vCPUs (AMD EPYC), summing to 8.0 min.", "r²SCAN+U single point, 9 runs (spin-polarised): from 17 s (18 atoms, 256 k-points) to 48 s (36 atoms, 128 k-points) on 16 vCPUs (AMD EPYC), summing to 4.3 min.", "r²SCAN+U search for the lowest filling of the orbitals, 2 runs (18 atoms, 18 k-points, spin-polarised, light settings): 16 to 73 s each on 4 vCPUs (AMD EPYC).", "r²SCAN+U relaxation, 3 runs (spin-polarised): from 18 s (18 atoms, 100 k-points, 6 steps) to 1.7 min (36 atoms, 128 k-points, 4 steps) on 16 vCPUs (AMD EPYC), summing to 2.9 min.", "r²SCAN+U single point with band energies, 2 runs (18 atoms, 256 k-points, spin-polarised): 18 s (bands at 10 k-points) and 28 s (bands at 73 k-points) on 16 vCPUs (AMD EPYC).", "Together these used 2.8 vCPU-hours."]}}